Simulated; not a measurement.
{"formula": "Ta2Mn3Ge", "space_group": "P6_3/mmc", "property": "Bader charges", "method": {"name": "r²SCAN, with Bader's analysis of the density", "program": "our DFT code", "known_error": "In our tests on over 100 crystals, our DFT code's and VASP's mean charges of an element differed by 0.01 e in the median, and by about 0.3 e at most, in perchlorates, where our DFT code's match a calculation with all the electrons."}, "notes": ["A Bader charge is not an oxidation state: in a salt it's usually smaller, and in an alloy it also counts how the atoms share the space.", "Our own script averages the atoms' charges, and gives any maximum of the density on a bond between two like atoms of a non-metal or metalloid to those atoms.", "Electrons between the atoms, as in an electride, count as an atom's unless the density has a maximum there.", "The values leave out spin–orbit coupling.", "The remaining notes are on the crystal's structure and ground state.", "r²SCAN can give a metal moments that are too large, or that the real one lacks, and can choose the wrong order."], "structure": {"cell": {"a": 4.943, "c": 7.903}, "sites": [["Ta", "4f", "1/3", "2/3", 0.0651], ["Mn", "6h", 0.8279, 0.6558, 0.25], ["Ge", "2a", 0, 0, 0]], "relaxed_in": "r²SCAN", "starting_structure": "a calculated one, made by putting other elements into a structure from the Materials Project or the Crystallography Open Database and relaxing it with the learned potential PET-OMat"}, "values": {"mean_charges_e": {"Ta": 0.77, "Mn": -0.21, "Ge": -0.89}, "mean_basin_volumes_Å3": {"Ta": 15.5, "Mn": 12.3, "Ge": 15.8}}, "ground_state": {"method": "r²SCAN", "program": "our DFT code", "energy_above_hull_meV_per_atom": 0, "magnetic_order": "antiferromagnetic"}, "run_times": {"this_property": ["Our DFT code, r²SCAN single point with Bader charges (12 atoms, 700 k-points, spin-polarised): 31 s on 16 vCPUs (AMD EPYC)."]}}